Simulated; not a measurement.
{"formula": "GePoO4", "space_group": "I4_1/amd", "property": "electric field gradients and quadrupole couplings", "method": {"name": "r²SCAN", "program": "dft", "known_error": "In our tests on 74 crystals, 83 quadrupole couplings of various elements lay typically 10% from the measured ones, and within 25% four times in five, though small ones can be far off."}, "notes": ["The gradients are for atoms at rest. Vzz is the tensor's principal value of largest size. A coupling is the size of eQVzz/h, for the isotope's tabulated quadrupole moment Q (Stone, IAEA, INDC(NDS)-0833, 2021).", "Spin–orbit coupling is left out, which can move the gradients at and beside Po. In our tests it moved some heavy elements' by next to nothing, and Bi's in Bi₂Se₃ by over half.", "We haven't compared a gradient at Po with measurement, so the known error doesn't cover it.", "The remaining notes are on the crystal's structure and ground state.", "Nearly all the compounds of Po from which the hull is built are copies of like elements' compounds, so a missing competing phase is likelier than usual.", "Without spin–orbit coupling, the gap in r²SCAN of a compound of Pb, Bi or Po can be far wider than the real one, as it is in PbTe and Bi₂Te₃.", "With spin–orbit coupling a gap in r²SCAN is usually too narrow, so it needn't be nearer the real one than the gap without."], "caution": "Some of these results are doubtful; see the notes after them.", "structure": {"origin_choice": 2, "cell": {"a": 7.043, "c": 6.44}, "sites": [["Ge", "4a", 0, 0.75, 0.125], ["Po", "4b", 0, 0.25, 0.375], ["O", "16h", 0, 0.0681, 0.6888]], "relaxed_in": "r²SCAN", "starting_structure": "a guess, made by putting other elements into another crystal's structure, with its cell estimated from like compounds, by learned potentials and a fit to DFT's volumes"}, "values": {"sites": {"Ge": {"Vzz_1e21_V_per_m2": -6.56, "asymmetry": 0.0, "isotope": "73Ge", "quadrupole_coupling_size_MHz": 31.1, "highest_NQR_line_MHz": 5.18}, "Po": {"Vzz_1e21_V_per_m2": -7.41, "asymmetry": 0.0}, "O": {"Vzz_1e21_V_per_m2": 9.15, "asymmetry": 0.86, "Vzz_axis": "towards a neighbouring Ge", "isotope": "17O", "quadrupole_coupling_size_MHz": 5.67, "highest_NQR_line_MHz": 1.53}}}, "ground_state": {"method": "r²SCAN", "program": "dft", "energy_above_hull_meV_per_atom": 36, "magnetic_order": "none"}, "notes_on_the_results": {"notes": ["By Löwdin's projections, O's p orbital along the axis of Vzz holds 1.54 electrons, and the two across it 1.77 each on average. These counts move charge from anions to cations, so they compare only between sites with like neighbours, and to about 0.03 electron. In our tests such counts followed large changes of a gradient, but not always those of about 10%.", "Where the asymmetry is near 1, Vzz's sign and axis say little.", "The remaining notes are on the crystal's structure and ground state.", "Another structure of this formula, one built by analogy with a form of ThGeO₄, in space group I4_1/a, lies 22 meV per atom below the crystal."]}, "run_times": {"this_property": ["r²SCAN single point with electric field gradients (12 atoms, 256 k-points): 14 s on 4 vCPUs (Intel Xeon).", "r²SCAN single point (12 atoms, 256 k-points): 23 s on 4 vCPUs (Intel Xeon).", "Together these used 2.5 vCPU-minutes."]}}